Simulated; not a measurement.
{"formula": "RbHg3Br7", "space_group": "C2/m", "property": "orbital make-up of the electronic states", "method": {"name": "r²SCAN+rVV10, with Löwdin's projections of the states", "program": "our DFT code", "known_error": "In our tests on 61 crystals, our DFT code and VASP agreed within 0.05 eV on a centre and 1 point on a share nine times in ten, but another choice of orbitals often changes a share by 10 to 60% of itself, and typically moves a centre by 0.1 eV, or by 0.3 for an early metal's d and 0.7 for a metal's p."}, "notes": ["Our DFT code projects the states on free atoms' orbitals, made orthogonal by Löwdin's method, and our own script averages over energy, so counts and shares are approximate.", "A shell's centre is the mean energy of the middle 80% of its filled states, over all its element's atoms, and its marks are the means around their 10% and 90% points. Its count includes its share of the bonds, so a formally empty shell has one too.", "Energies are from the valence-band top, and states are counted down to −17 eV. A shell may have gaps between its marks, so its centre is a mean and needn't be a level. Weight in a distant band can pull a mark far out, and the centre too.", "The shares of the highest filled and the lowest empty state are means over any states that are degenerate with them. Those within 0.3 eV can differ, since a flatter band nearby can outweigh that state.", "These states are calculated without spin–orbit coupling, which would split Br 4p, Hg 5d and Rb 4p.", "The remaining notes are on the crystal's structure and ground state.", "The gap of a halide in r²SCAN+rVV10 is typically 25 to 35% too narrow, by our tests."], "caution": "Some of these results are doubtful; see the notes after them.", "values": {"filled_shells": {"Rb 4p": {"electrons_per_atom": 6.0, "centre_eV": -9.46, "lower_mark_eV": -9.5, "upper_mark_eV": -9.4}, "Hg 5d": {"electrons_per_atom": 9.9, "centre_eV": -5.82, "lower_mark_eV": -6.5, "upper_mark_eV": -4.8}, "Br 4p": {"electrons_per_atom": 5.5, "centre_eV": -1.59, "lower_mark_eV": -4.0, "upper_mark_eV": -0.4}}, "shares_within_0.3_eV_of_the_valence_band_top_percent": {"Br 4p": 93, "Hg 5d": 4, "the rest": 3}, "shares_within_0.3_eV_of_the_conduction_band_bottom_percent": {"Br 4p": 37, "Hg 5d": 4, "the rest": 59}, "shares_of_the_highest_filled_state_percent": {"Br 4p": 92, "Hg 5d": 5, "the rest": 3}, "shares_of_the_lowest_empty_state_percent": {"Br 4p": 34, "Hg 5d": 5, "the rest": 61}}, "structure": {"cell": {"a": 9.218, "b": 11.412, "c": 6.67, "beta": 95.72}, "sites": [["Rb", "2a", 0, 0, 0], ["Hg", "2b", 0, 0.5, 0], ["Hg", "4h", 0, 0.2627, 0.5], ["Br", "2c", 0, 0, 0.5], ["Br", "4i", 0.3432, 0, 0.2802], ["Br", "8j", 0.1615, 0.2838, 0.2221]], "relaxed_in": "r²SCAN+rVV10", "starting_structure": "a calculated one from the Alexandria database"}, "ground_state": {"method": "r²SCAN+rVV10", "program": "our DFT code", "energy_above_hull_meV_per_atom": 24, "magnetic_order": "none"}, "notes_on_the_results": {"notes": ["The highest energy at which Rb 4p holds most of the states is −9.31 eV, and the next band begins 2.60 eV above that.", "The rest of the states lies in shells that aren't named, such as most elements' outer s, or in no orbital, as between the atoms. At the conduction-band bottom it is so large that the named shells are a poor description. Most metals' empty p shells aren't projected on, so their neighbours' counts and shares take in part of that weight."]}, "run_times": {"this_property": ["Our DFT code, r²SCAN+rVV10 single point with density of states (11 atoms, 4×4×4 k-mesh, 576-point k-mesh for the density of states): 50 s on 16 vCPUs (Intel Xeon)."]}}